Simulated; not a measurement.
{"title": "Next cycle's ligand exchange, on α-cristobalite SiO₂(101) with 4.9 single silanols per nm²: first SiCl₄ binds at O–H and loses Cl as HCl; then H₂O replaces the grafted group's Cl with OH, releasing HCl (three times); and in this step SiMe₃(NMe₂) binds at the grafted group's O–H and loses NMe₂ as HNMe₂", "sort": "next cycle's ligand exchange", "process": "Steps of this sort occur in an inhibitor's adsorption for area-selective deposition. These molecules and this surface are one of many combinations that were calculated for comparison, and need not be a working process.", "equation": "Si–O–H* + SiMe₃(NMe₂) → Si–O–SiMe₃* + HNMe₂", "notation": "A star marks what is bound to the surface. The atoms before a grafted atom count the surface's hydrogens that its ligands have taken, and it may be bonded to more. Me is methyl and NMe₂ is dimethylamido.", "surface": "α-cristobalite SiO₂(101) with 4.9 single silanols per nm², carrying the product of O–H* + SiCl₄ → O–SiCl₃* + HCl, and then of O–SiCl₃* + H₂O → O–SiCl₂(OH)* + HCl, and then of O–SiCl₂(OH)* + H₂O → O–SiCl(OH)₂* + HCl, and then of O–SiCl(OH)₂* + H₂O → O–Si(OH)₃* + HCl. Its Si atom is bonded to one O of the face's own", "molecules": ["SiCl₄, silicon tetrachloride", "H₂O, water", "SiMe₃(NMe₂), (dimethylamino)trimethylsilane (DMATMS)", "HNMe₂, dimethylamine"], "series": [{"series": "on α-cristobalite SiO₂(101) with 4.9 single silanols per nm²: first SiCl₄ binds at O–H and loses Cl as HCl; then H₂O replaces the grafted group's Cl with OH, releasing HCl (three times); and in this step a precursor of Si binds at the grafted group's O–H and loses NMe₂ as HNMe₂", "what_changes": "the rest of the precursor", "here": "SiMe₃(NMe₂)"}, {"series": "on α-cristobalite SiO₂(101) with 4.9 single silanols per nm², at a grafted M–OH: SiMe₃(NMe₂) binds at O–H and loses NMe₂ as HNMe₂", "what_changes": "the hydroxide or amide that is grafted beneath", "here": "Si(OH)₃"}], "method": {"slab": "The slab was cut from the bulk crystal, with two sheets of tetrahedra. Its lowest layers are held at the bulk's places, and their cut bonds are capped with H. Its top was annealed with the learned potential PET-MAD-S 1.6, and r²SCAN+rVV10 then chose among several forms. The cell has r²SCAN+rVV10's own lattice constants. For this record DFT relaxed all but the 40 held atoms of the slab's 118 (Si₃₃H₁₈O₆₇), in a periodic cell of 12.86 by 12.86 Å at 99° (1.63 nm²) that is 27.5 Å high. Any DFT that went into making the slab beforehand, as for its lattice constants, was done in our DFT code, another plane-wave PAW code.", "dft": "Plane-wave PAW DFT in VASP 6.6.1, with a cutoff of 500 eV, the Γ point alone, Gaussian smearing of 0.01 eV and a dipole correction. Each gas is one molecule in a box, at the same cutoff. The PAW datasets are VASP's C_GW_new, H_GW, N_GW_new, O_GW_new and Si, whose projectors are applied in real space on slabs. Structures were converged on r²SCAN+rVV10's own forces, to 0.03 eV/Å unless a doubt says otherwise, by our optimiser, in which a learned potential only chooses the next point. Each energy is then a single point from a fresh start, with its total moment held at a whole number. Where a closed shell on a slab had orbitals that polarise easily, or a narrow gap, a start with opposed moments was tried too, and a triplet if that won, if the gap was narrow or, in r²SCAN+rVV10, if one atom had filled and empty levels close together. A molecule with a small gap was tried at other total moments. Other methods began from r²SCAN+rVV10's moments, and on a slab kept an open shell's total. The lowest state is given, and that search can miss a lower one. The values in HSE06-D3(BJ), rev-vdW-DF2 and RPBE are such single points on r²SCAN+rVV10's structures, and not those methods' own minima or saddles. RPBE has no dispersion term, so can put a state that dispersion binds, as it does a large adsorbed molecule, far too high. The values on a finer k-mesh are single points on the same structures. Short launches in RPBE start each run, seed its spins, and print the charges of r²SCAN+rVV10's orbitals, which they then hold still. Their energies and forces, of which VASP can warn, aren't used.", "search": "Paths were searched with the potential PET-MAD (PET-MAD-S 1.6, learned from r²SCAN without spin), with D3(BJ) added. From 6 choices of reacting atoms it relaxed 224 poses with the bonds half made, tried to climb from 32 of them to saddles, and drove the bonds from 20 other starts, and found 40 paths, repeats included. The choices were of these sorts: at an OH bonded to one Si, with that group's own hydrogen; at an OH bonded to one Si, whose proton is passed on by an OH bonded to one Si. A second learned potential made 165 further searches for saddles and relaxed 200 poses of the adsorbed gas. The path that is given began as the second potential's proposal. 7 of the lowest paths were then tried in DFT. The record gives one that runs downhill from the gas if there is one, and otherwise the lowest, preferring those without side reactions. Each saddle has a negative curvature in DFT, and was followed down on both sides. A lower path, or another reaction altogether, may exist. Any barrier between the gas and the path's start wasn't searched for in DFT.", "clusters": "A value “on a cluster” is the slab's in HSE06-D3(BJ), plus the named method's less HSE06-D3(BJ)'s on C5H19NOSi2, which is cut from each structure around the reacting atoms, with H on its 3 cut bonds. A gas is its own cluster. Those runs are PySCF's, all-electron and scalar-relativistic (X2C), with density fitting and no counterpoise correction. The functionals are in x2c-TZVPPall with added diffuse functions, and the VV10 and rVV10 terms are evaluated on densities that were converged without them. CCSD(T) is on restricted Hartree–Fock orbitals in x2c-TZVPPall, with a frozen core, and without the empty natural orbitals that MP2 and HSE06 hardly fill. MP2 adds those orbitals and the step to x2c-QZVPPall with diffuse functions, without extrapolating. Whatever the cluster leaves out, such as most of a molecule's binding by dispersion, stays the hybrid's. As a test of the cut, the change from r²SCAN+rVV10 to HSE06-D3(BJ) in the barrier differs by 0.04 eV between cluster and slab, or 5% of that value. In six other cases, ωB97M-V's values on a cluster lay a mean 0.07 eV (6%) from its values on the whole slab in our DFT code, mostly binding more, and 0.19 eV (25%) for one adsorption.", "zero_point_terms": "They are harmonic, from the vibrations of 10 atoms at and around the reacting bonds, with all the others held. Each is for r²SCAN+rVV10's own states, and needn't suit a method whose value is between others. None is given for a value whose free molecule isn't wholly among those atoms. DFT's are from central differences of 0.03 Å, which soften the turning of an X–H, so that a free H₂'s or HF's reads up to about 200i cm⁻¹. "}, "known_errors": ["This sort of step missed our check against measurements. Against 4 measured apparent activation energies, of silanes with silica's OH and of water with Al–CH₃, with zero-point terms added, r²SCAN+rVV10 was off by 0.27 eV on average (31% of their mean size), and too low in 2. On the same structures the error was 0.26 eV (30%) in HSE06-D3(BJ), 0.28 eV (33%) in rev-vdW-DF2, 0.48 eV (56%) in RPBE. Of 5 differences over 0.3 eV between those cases, r²SCAN+rVV10 had the right sign in 3, and was off by 0.45 eV (55%) on average. One reference was measured in supercritical CO₂, and one is our slope through two measured rates. No barrier of a metal precursor, or on a nitride, was checked. As a rough test of energies, one molecule's ligand exchanges in r²SCAN+rVV10 released this share of a whole cycle's measured heat, which includes the film's condensation: 72% for Al₂O₃. These checks, and any counts of repeated searches, are from calculations in our DFT code, another code. On our DFT code's structures for 81 cases, VASP's barriers and energies differed from that code's by a mean 0.016 eV in r²SCAN+rVV10 (1.4% of their mean size), by 0.009 eV or less in HSE06-D3(BJ) and RPBE (under 1%), and by 0.031 eV in rev-vdW-DF2 (3%). In the 38 quickest of 64 cases that were repeated whole, r²SCAN+rVV10's values differed by a median 0.013 eV (1%). But three of those searches ended with another path or site, and had values up to fourfold, or 1.5 eV, apart.", "In 97 random steps of this kind, searched with one potential, a second search with twice the tries found a path more than 0.1 eV lower, or one with no barrier, in 16, where barriers averaged 0.9 eV. Three slower ones hadn't ended, and neither search can find a mechanism that wasn't among its routes.", "In our DFT code, a finer k-mesh moved barriers and reaction energies by under 0.01 eV on average (under 1%), and by 0.17 eV at most.", "Energies are electronic ones, extrapolated to no smearing, with no zero-point, thermal or entropy terms and no spin–orbit coupling. They hold for this slab and coverage, and the slab's size wasn't varied for this case."], "doubts": ["Some of these results are doubtful; see the notes after them."], "reacting_bonds": {"site_and_mechanism": "at an OH bonded to one Si, with that group's own hydrogen", "bonds_to_form": ["H118–N133", "Si119–O117"], "bonds_to_break": ["O117–H118"], "bonds_free_to_break_or_stay": ["Si119–N133"]}, "outcome": "One saddle was found on the path.", "values": [{"quantity": "barrier", "definition": "The energy of the saddle less that of the adsorbed complex. The path itself starts 0.12 eV above the latter, and no barrier between those two was calculated.", "eV": {"r²SCAN+rVV10": 0.73, "CCSD(T) on a cluster": 0.79, "HSE06-D3(BJ)": 0.79, "rev-vdW-DF2": 0.7, "RPBE": 0.9, "ωB97M-V on a cluster": 0.75, "r²SCAN+rVV10 on a finer k-mesh": 0.73}, "agreement": "The slab's 3 methods with dispersion span 0.09 eV, or 12% of r²SCAN+rVV10's value.", "zero_point_term_to_add_eV": {"r²SCAN+rVV10": 0.03}}, {"quantity": "saddle's energy from the gas", "definition": "The energy of the saddle less that of the reactants apart. It's negative where the saddle lies below the gas's level.", "eV": {"r²SCAN+rVV10": -0.24, "CCSD(T) on a cluster": -0.21, "HSE06-D3(BJ)": -0.19, "rev-vdW-DF2": -0.24, "RPBE": 0.88, "ωB97M-V on a cluster": -0.24, "r²SCAN+rVV10 on a finer k-mesh": -0.23}, "agreement": "The slab's 3 methods with dispersion agree on the sign, and span 0.05 eV, or 21% of r²SCAN+rVV10's value. RPBE, without dispersion, has the opposite sign to r²SCAN+rVV10."}, {"quantity": "reverse barrier", "definition": "The energy of the saddle less that of the path's end.", "eV": {"r²SCAN+rVV10": 1.1, "CCSD(T) on a cluster": 1.14, "HSE06-D3(BJ)": 1.15, "rev-vdW-DF2": 0.98, "RPBE": 1.24, "ωB97M-V on a cluster": 1.11, "r²SCAN+rVV10 on a finer k-mesh": 1.1}, "agreement": "The slab's 3 methods with dispersion span 0.17 eV, or 15% of r²SCAN+rVV10's value.", "zero_point_term_to_add_eV": {"r²SCAN+rVV10": -0.03}}, {"quantity": "adsorption energy", "definition": "The energy of the adsorbed complex less that of the reactants apart. It's negative where the gas binds, before it reacts. Only places near the reacting sites were searched.", "eV": {"r²SCAN+rVV10": -0.97, "CCSD(T) on a cluster": -1.0, "HSE06-D3(BJ)": -0.98, "rev-vdW-DF2": -0.94, "RPBE": -0.03, "ωB97M-V on a cluster": -0.99, "r²SCAN+rVV10 on a finer k-mesh": -0.97}, "agreement": "The slab's 3 methods with dispersion agree on the sign, and span 0.04 eV, or 4% of r²SCAN+rVV10's value."}, {"quantity": "reaction energy", "definition": "The energy of the products apart less that of the reactants apart. It's negative where the step releases energy. The surface after was relaxed from this path's end, and may not be in its lowest form.", "eV": {"r²SCAN+rVV10": -0.99, "CCSD(T) on a cluster": -1.03, "HSE06-D3(BJ)": -1.01, "rev-vdW-DF2": -0.91, "RPBE": -0.54, "ωB97M-V on a cluster": -1.02, "r²SCAN+rVV10 on a finer k-mesh": -0.99}, "agreement": "The slab's 3 methods with dispersion agree on the sign, and span 0.10 eV, or 10% of r²SCAN+rVV10's value. RPBE, without dispersion, has the same sign as r²SCAN+rVV10."}, {"quantity": "reaction energy to the lowest product found", "definition": "The same equation's energy, to the lowest product of a separate search over sites and conformers, which a learned potential proposed and DFT relaxed. No path to that product was calculated. This case's series take this value. Its route or site, before it relaxed: at an OH bonded to one Si, whose proton is passed on by an OH bonded to one Si.", "eV": {"r²SCAN+rVV10": -1.06, "HSE06-D3(BJ)": -1.07, "rev-vdW-DF2": -0.99, "RPBE": -0.57, "r²SCAN+rVV10 on a finer k-mesh": -1.06}, "agreement": "The slab's 3 methods with dispersion agree on the sign, and span 0.08 eV, or 8% of r²SCAN+rVV10's value. RPBE, without dispersion, has the same sign as r²SCAN+rVV10."}, {"quantity": "reaction energy before anything leaves", "definition": "The energy of the path's end less that of the reactants apart.", "eV": {"r²SCAN+rVV10": -1.33, "CCSD(T) on a cluster": -1.35, "HSE06-D3(BJ)": -1.34, "rev-vdW-DF2": -1.22, "RPBE": -0.36, "ωB97M-V on a cluster": -1.35, "r²SCAN+rVV10 on a finer k-mesh": -1.33}, "agreement": "The slab's 3 methods with dispersion agree on the sign, and span 0.12 eV, or 9% of r²SCAN+rVV10's value. RPBE, without dispersion, has the same sign as r²SCAN+rVV10."}, {"quantity": "desorption energy of what leaves", "definition": "The energy of the products apart less that of the path's end. It includes the surface's relaxation afterwards, and no barrier to it was searched for.", "eV": {"r²SCAN+rVV10": 0.34, "CCSD(T) on a cluster": 0.32, "HSE06-D3(BJ)": 0.33, "rev-vdW-DF2": 0.31, "RPBE": -0.18, "ωB97M-V on a cluster": 0.33, "r²SCAN+rVV10 on a finer k-mesh": 0.34}, "agreement": "The slab's 3 methods with dispersion agree on the sign, and span 0.03 eV, or 9% of r²SCAN+rVV10's value. RPBE, without dispersion, has the opposite sign to r²SCAN+rVV10."}], "notes": ["Where two minima follow each other on the path, the saddle between them wasn't located. They can differ in conformation or in bonding.", "No rate is given, since the barrier or the vibrations that were calculated don't support one.", "HSE06-D3(BJ)'s exact exchange is on VASP's coarser grid (PRECFOCK = Fast). "], "states": {"about": "All of these are r²SCAN+rVV10's, unless a key names another method. An atom's number is its place in the cell, and a bonded neighbour is any atom within about 1.3 times the sum of the covalent radii, which at a saddle can be a mere contact. Energies count from the surface before the step, with any arriving gas far away. An imaginary wavenumber is from DFT's curvature along a direction that the optimiser's model gave, so its size is roughly a lower limit. Stiff vibrations are the harmonic ones above 1300 cm⁻¹, of the atoms around the reacting bonds alone. A slab's gap and edges are those of the whole thin slab at its k-points, surface states and underside included, so they aren't the material's own. Where a molecule has no bound empty level, its LUMO is a state of its box. The dipole is the whole cell's, and is positive where its positive end is on top. Bader's charges are from VASP's smooth valence density, in basins that critic2 found, and in tests lay up to 0.23 e from those of our DFT code (about 6% of Si's, and 10% of H's). ", "in_order": [{"state": "the surface before the step", "is": "a minimum", "lengths_Å": {"O117–H118": 0.96}, "stiff_vibrations_per_cm": [3867], "bonded_neighbours_Å": {"O117": "H118 0.96, Si110 1.62", "H118": "O117 0.96"}, "bader_charges_e": {"O117": -1.47, "H118": 0.67}, "gap_eV": {"r²SCAN+rVV10": 6.56, "HSE06-D3(BJ)": 7.65}, "band_edges_from_the_vacuum_eV": {"r²SCAN+rVV10": {"highest_filled": -7.95, "lowest_empty": -1.39}, "HSE06-D3(BJ)": {"highest_filled": -8.9, "lowest_empty": -1.25}}, "dipole_e_Å": 0.06}, {"state": "the arriving gas", "is": "a molecule of SiC₅H₁₅N", "lengths_Å": {"Si119–N133": 1.73}, "bonded_neighbours_Å": {"Si119": "N133 1.73, C120 1.87, C124 1.87, C128 1.88"}, "bader_charges_e": {"Si119": 2.87, "N133": -1.52}, "homo_lumo_gap_eV": {"r²SCAN+rVV10": 4.74, "HSE06-D3(BJ)": 5.12}}, {"state": "the adsorbed complex", "is": "a minimum off the path, the lowest that was found with the gas whole, which may lie at another site", "energy_eV": -0.97, "lengths_Å": {"Si119–N133": 1.78, "N133–H107": 1.54, "Si119–H107": 2.71}, "stiff_vibrations_per_cm": [3868], "bonded_neighbours_Å": {"H107": "O103 1.05", "Si119": "N133 1.78, C124 1.86, C128 1.86, C120 1.87"}, "bader_charges_e": {"H107": 0.64, "Si119": 2.84, "N133": -1.49, "sum over the atoms from the gas": 0.12}, "gap_eV": {"r²SCAN+rVV10": 5.04, "HSE06-D3(BJ)": 5.78}, "dipole_e_Å": 0.5}, {"state": "the path's start", "is": "a minimum", "energy_eV": -0.84, "lengths_Å": {"H118–N133": 1.62, "Si119–O117": 3.41, "O117–H118": 1.02, "Si119–N133": 1.77}}, {"state": "the saddle", "is": "a saddle", "energy_eV": -0.24, "lengths_Å": {"H118–N133": 1.04, "Si119–O117": 2.28, "O117–H118": 1.7, "Si119–N133": 1.91}, "angles_deg": {"O117–H118–N133": 123, "Si119–N133–H118": 95, "H118–O117–Si119": 67, "N133–Si119–O117": 70}, "stiff_vibrations_per_cm": [1481, 3096], "bonded_neighbours_Å": {"O117": "Si110 1.57, Si119 2.28", "H118": "N133 1.04", "Si119": "C120 1.86, C124 1.87, C128 1.90, N133 1.91, O117 2.28"}, "bader_charges_e": {"O117": -1.56, "H118": 0.56, "Si119": 2.82, "N133": -1.44}, "gap_eV": {"r²SCAN+rVV10": 4.93, "HSE06-D3(BJ)": 5.78}, "dipole_e_Å": 0.25}, {"state": "intermediate 1", "is": "a minimum", "energy_eV": -0.33, "lengths_Å": {"H118–N133": 1.02, "Si119–O117": 1.84, "O117–H118": 2.02, "Si119–N133": 2.05}}, {"state": "the path's end", "is": "a minimum", "energy_eV": -1.33, "lengths_Å": {"H118–N133": 1.01, "Si119–O117": 1.67, "O117–H118": 2.29, "Si119–N133": 3.59}, "stiff_vibrations_per_cm": [1481, 3490], "bonded_neighbours_Å": {"O117": "Si110 1.60, Si119 1.67", "H118": "N133 1.01", "Si119": "O117 1.67, C120 1.86, C128 1.86, C124 1.86", "N133": "H118 1.01, C134 1.45, C132 1.45"}, "bader_charges_e": {"O117": -1.63, "H118": 0.43, "Si119": 2.9, "N133": -1.17}, "gap_eV": {"r²SCAN+rVV10": 3.74, "HSE06-D3(BJ)": 4.67}, "dipole_e_Å": -0.09}, {"state": "the surface after the step", "is": "a minimum", "lengths_Å": {"Si119–O117": 1.66}, "bonded_neighbours_Å": {"O117": "Si110 1.60, Si119 1.66", "Si119": "O117 1.66, C120 1.86, C128 1.86, C124 1.86"}, "bader_charges_e": {"O117": -1.63, "Si119": 2.9}, "gap_eV": {"r²SCAN+rVV10": 5.64, "HSE06-D3(BJ)": 6.49}, "band_edges_from_the_vacuum_eV": {"r²SCAN+rVV10": {"highest_filled": -7.21, "lowest_empty": -1.56}, "HSE06-D3(BJ)": {"highest_filled": -7.89, "lowest_empty": -1.39}}, "dipole_e_Å": -0.1}, {"state": "the leaving gas", "is": "a molecule of C₂H₇N", "lengths_Å": {"H118–N133": 1.01}, "stiff_vibrations_per_cm": [1473, 3494], "bonded_neighbours_Å": {"H118": "N133 1.01", "N133": "H118 1.01, C134 1.45, C132 1.45"}, "bader_charges_e": {"H118": 0.4, "N133": -1.14}, "homo_lumo_gap_eV": {"r²SCAN+rVV10": 5.13, "HSE06-D3(BJ)": 5.61}}]}, "structures": {"about": "Positions in Å of the reacting groups and the atoms that hold them, with the vacuum along +z. The slab is periodic in its plane, so two bonded atoms may be printed a cell apart. The minima and saddles are r²SCAN+rVV10's."}, "notes_on_the_results": {"doubts": ["One of the potential's lowest adsorbed complexes reacted as DFT relaxed it, by this step or another, so there may be a way with no barrier, or a deeper well before the saddle."]}, "run_times": ["search for the lowest product with the learned potential PET-MAD and D3(BJ), 5 runs (117 to 140 atoms): 488 to 998 s each on 16 vCPUs (AMD EPYC, Intel Xeon).", "first guesses at the step's saddles with the learned potential PET-MAD and D3(BJ), 5 runs (117 to 140 atoms): 446 to 568 s each on 16 vCPUs (AMD EPYC, Intel Xeon).", "relaxations with a learned potential, and not DFT, 6 runs (115 to 140 atoms): 32 to 50 s each on one shared H100.", "checks of the proposed structures with the learned potential PET-MAD and D3(BJ), 6 runs (117 to 140 atoms): 29 to 409 s each on 8 vCPUs (AMD EPYC, Intel Xeon).", "search for the step's paths with the learned potential PET-MAD and D3(BJ) (140 atoms): 4,109 s on 16 vCPUs (Intel Xeon).", "searches for saddles and their ends with a learned potential, and not DFT, 3 runs (140 atoms): 49 to 284 s each on one shared H100.", "single points of a molecule or a capped cluster in HSE06-D3(BJ), ωB97M-V, r²SCAN+rVV10, in a triple-zeta basis, in PySCF, 7 runs (6 to 28 atoms): 27 to 178 s each on 8 vCPUs (AMD EPYC).", "CCSD(T) of a molecule or a capped cluster in a triple-zeta basis, with MP2 in a quadruple-zeta one, in PySCF, 3 runs (6 to 18 atoms): 15 to 122 s each on 8 vCPUs (AMD EPYC).", "CCSD(T) of a molecule or a capped cluster in a triple-zeta basis, with MP2 in a quadruple-zeta one, in PySCF, 4 runs (22 to 28 atoms): 412 to 1,304 s each on 16 vCPUs (AMD EPYC, Intel Xeon)."]}